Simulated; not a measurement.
{"formula": "Fe6IrSi", "space_group": "P4/mmm", "property": "orbital make-up of the electronic states", "method": {"name": "r²SCAN, with Löwdin's projections of the states", "program": "our DFT code", "known_error": "In our tests on 61 crystals, our DFT code and VASP agreed within 0.05 eV on a centre and 1 point on a share nine times in ten, but another choice of orbitals often changes a share by 10 to 60% of itself, and typically moves a centre by 0.1 eV, or by 0.3 for an early metal's d and 0.7 for a metal's p."}, "notes": ["Our DFT code projects the states on free atoms' orbitals, made orthogonal by Löwdin's method, and our own script averages over energy, so counts and shares are approximate.", "A shell's centre is the mean energy of the middle 80% of its filled states, over all its element's atoms, and its marks are the means around their 10% and 90% points. Its count includes its share of the bonds, so a formally empty shell has one too.", "Energies are from the Fermi level, and states are counted down to −12 eV, or −17 for Si 3p. A shell may have gaps between its marks, so its centre is a mean and needn't be a level. Weight in a distant band can pull a mark far out, and the centre too.", "Densities of states are of both spins, and are converged to about 5%, except beside narrow peaks and in dips. Those at the Fermi level are averaged over about 0.1 eV, so beside a steep edge they take in its tail.", "The rest of the states lies in shells that aren't named, such as most elements' outer s, or in no orbital, as between the atoms. Most metals' empty p shells aren't projected on, so their neighbours' counts and shares take in part of that weight.", "These states are calculated without spin–orbit coupling, which would split Ir 5d.", "The remaining notes are on the crystal's structure and ground state.", "r²SCAN puts the magnetic metals Cr, Fe and Co too low in energy beside many of their compounds, so one that has been made can seem unstable, most of all where that element is among its competing phases.", "The magnetic orders were compared without spin–orbit coupling, which is strong on Ir, and can change which is lowest.", "r²SCAN can give a metal moments that are too large, or that the real one lacks, and can choose the wrong order."], "structure": {"cell": {"a": 4.09, "c": 5.789}, "sites": [["Fe", "1a", 0, 0, 0], ["Fe", "1d", 0.5, 0.5, 0.5], ["Fe", "4i", 0, 0.5, 0.2445], ["Ir", "1b", 0, 0, 0.5], ["Si", "1c", 0.5, 0.5, 0]], "relaxed_in": "r²SCAN", "starting_structure": "a calculated one from the Open Quantum Materials Database"}, "values": {"filled_shells": {"Fe 3d": {"electrons_per_atom": 6.7, "centre_eV": -2.79, "lower_mark_eV": -5.1, "upper_mark_eV": -0.9}, "Ir 5d": {"electrons_per_atom": 8.1, "centre_eV": -3.6, "lower_mark_eV": -5.6, "upper_mark_eV": -1.0}, "Si 3p": {"electrons_per_atom": 3.3, "centre_eV": -4.68, "lower_mark_eV": -6.9, "upper_mark_eV": -1.7}}, "states_at_the_fermi_level_per_eV_per_atom": 0.77, "mean_states_per_eV_per_atom_in_ranges_from_the_fermi_level": {"−1.5 to 0 eV": 1.0, "−0.3 to 0 eV": 0.66, "0 to 0.3 eV": 0.8, "0 to 1.5 eV": 0.65}, "shares_at_the_fermi_level_percent": {"Fe 3d": 78, "Ir 5d": 6, "Si 3p": 4, "the rest": 11}, "states_at_the_fermi_level_per_eV_per_atom_of_its_element": {"Fe 3d": 0.8, "Ir 5d": 0.38, "Si 3p": 0.25}}, "ground_state": {"method": "r²SCAN", "program": "our DFT code", "energy_above_hull_meV_per_atom": 72, "magnetic_order": "ferromagnetic"}, "notes_on_the_results": {"notes": ["Within 1.5 eV of the Fermi level the density of states, per eV and atom and averaged over about 0.1 eV, is highest (1.93) at −1.30 eV. It stays above half of that from −2.83 to −0.83 eV, which reaches beyond those 1.5 eV. Within 1.5 eV of the Fermi level it is lowest (0.41) at −0.45 eV."]}, "run_times": {"this_property": ["Our DFT code, r²SCAN single point with density of states (8 atoms, 486 k-points, 3,072-point k-mesh for the density of states, spin-polarised): 35 s on 16 vCPUs (AMD EPYC)."]}}